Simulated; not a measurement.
{"series": "A metal's adatom takes a ligand from the terrace and desorbs (the metal and its face: Mo on Mo(110); the element that it takes: Cl; the atoms of that element that it already has: 3; the atoms of that element on the cell's terrace: 1)", "what_changes": "its other ligands, which are O atoms", "about": "These values are gathered from the members' own records, and the series may have further members that aren't given here. A pair of members is compared in the methods that have both. The methods disagree on it if two put it in opposite orders, each by more than any stated margin, and it's otherwise too close to tell if one is within that margin. Signs are counted likewise. A percentage is null where the mean size is within the margin. Agreement between methods doesn't show that they're right.", "quantities": [{"quantity": "the reaction energy of the ligand's uptake, to the lowest adsorbed product found, in eV", "methods_and_checks": ["Plane-wave PAW DFT on slabs in the DFT code, with no zero-point terms. A learned potential proposed the structures, r²SCAN+rVV10 converged them, and any other method is a single point on those. This sort of step hasn't been checked against measurements. In a related check of 14 measured bonds of H, O, Cl and I atoms to metals, r²SCAN+rVV10 overbound by a mean 12% (28% in the four with a halogen), where RPBE erred by 5%. RPBE has no dispersion term, so can put a state that dispersion binds, as it does a large adsorbed molecule, far too high. The methods' agreement is therefore also counted without it."], "members": [{"member": "0", "note": "Its own record lists a doubt. One of its adsorbed product's ligands still sits in a hollow of the terrace.", "r²SCAN+rVV10": 0.22, "rev-vdW-DF2": 0.18, "RPBE": 0.06}, {"member": "1", "note": "It counts from a form of the surface 0.12 eV below the prepared one. One of its adsorbed product's ligands still sits in a hollow of the terrace.", "r²SCAN+rVV10": 1.17, "rev-vdW-DF2": 1.1, "RPBE": 0.91}], "agreement": {"margin": 0.03, "all methods but RPBE": {"on_each_member's_sign": {"agree": 2, "disagree": 0}, "on_each_pair's_order": {"agree": 1, "disagree": 0}}, "all methods": {"on_each_member's_sign": {"agree": 2, "disagree": 0}, "on_each_pair's_order": {"agree": 1, "disagree": 0}}, "rev-vdW-DF2 against r²SCAN+rVV10": {"on_each_member's_sign": {"agree": 2, "disagree": 0}, "on_each_pair's_order": {"agree": 1, "disagree": 0}, "mean_difference": -0.055, "mean_absolute_difference_as_percent_of_the_mean_size": 7.9, "mean_absolute_difference_in_changes_between_members_as_percent_of_their_mean_size": 3.2}, "RPBE against r²SCAN+rVV10": {"on_each_member's_sign": {"agree": 2, "disagree": 0}, "on_each_pair's_order": {"agree": 1, "disagree": 0}, "mean_difference": -0.21, "mean_absolute_difference_as_percent_of_the_mean_size": 30.2, "mean_absolute_difference_in_changes_between_members_as_percent_of_their_mean_size": 10.5}}}, {"quantity": "the desorption energy of the lowest adsorbed product found, in eV", "methods_and_checks": ["Plane-wave PAW DFT on slabs in the DFT code, with no zero-point terms. A learned potential proposed the structures, r²SCAN+rVV10 converged them, and any other method is a single point on those. This sort of step hasn't been checked against measurements. In a related check of 14 measured bonds of H, O, Cl and I atoms to metals, r²SCAN+rVV10 overbound by a mean 12% (28% in the four with a halogen), where RPBE erred by 5%. RPBE has no dispersion term, so can put a state that dispersion binds, as it does a large adsorbed molecule, far too high. The methods' agreement is therefore also counted without it."], "members": [{"member": "0", "note": "Its own record lists a doubt. One of its adsorbed product's ligands still sits in a hollow of the terrace.", "r²SCAN+rVV10": 5.91, "rev-vdW-DF2": 5.73, "RPBE": 3.57}, {"member": "1", "note": "One of its adsorbed product's ligands still sits in a hollow of the terrace.", "r²SCAN+rVV10": 6.79, "rev-vdW-DF2": 6.07, "RPBE": 3.87}], "agreement": {"margin": 0.03, "all methods but RPBE": {"on_each_member's_sign": {"agree": 2, "disagree": 0}, "on_each_pair's_order": {"agree": 1, "disagree": 0}}, "all methods": {"on_each_member's_sign": {"agree": 2, "disagree": 0}, "on_each_pair's_order": {"agree": 1, "disagree": 0}}, "rev-vdW-DF2 against r²SCAN+rVV10": {"on_each_member's_sign": {"agree": 2, "disagree": 0}, "on_each_pair's_order": {"agree": 1, "disagree": 0}, "mean_difference": -0.45, "mean_absolute_difference_as_percent_of_the_mean_size": 7.1, "mean_absolute_difference_in_changes_between_members_as_percent_of_their_mean_size": 61.4}, "RPBE against r²SCAN+rVV10": {"on_each_member's_sign": {"agree": 2, "disagree": 0}, "on_each_pair's_order": {"agree": 1, "disagree": 0}, "mean_difference": -2.63, "mean_absolute_difference_as_percent_of_the_mean_size": 41.4, "mean_absolute_difference_in_changes_between_members_as_percent_of_their_mean_size": 65.9}}}, {"quantity": "the reaction energy, to the product in the gas, in eV", "methods_and_checks": ["Plane-wave PAW DFT on slabs in the DFT code, with no zero-point terms. A learned potential proposed the structures, r²SCAN+rVV10 converged them, and any other method is a single point on those. This sort of step hasn't been checked against measurements. In a related check of 14 measured bonds of H, O, Cl and I atoms to metals, r²SCAN+rVV10 overbound by a mean 12% (28% in the four with a halogen), where RPBE erred by 5%. RPBE has no dispersion term, so can put a state that dispersion binds, as it does a large adsorbed molecule, far too high. The methods' agreement is therefore also counted without it."], "members": [{"member": "0", "note": "Its own record lists a doubt. One of its adsorbed product's ligands still sits in a hollow of the terrace.", "r²SCAN+rVV10": 6.13, "rev-vdW-DF2": 5.91, "RPBE": 3.62}, {"member": "1", "note": "It counts from a form of the surface 0.12 eV below the prepared one. One of its adsorbed product's ligands still sits in a hollow of the terrace.", "r²SCAN+rVV10": 7.96, "rev-vdW-DF2": 7.18, "RPBE": 4.78}], "agreement": {"margin": 0.03, "all methods but RPBE": {"on_each_member's_sign": {"agree": 2, "disagree": 0}, "on_each_pair's_order": {"agree": 1, "disagree": 0}}, "all methods": {"on_each_member's_sign": {"agree": 2, "disagree": 0}, "on_each_pair's_order": {"agree": 1, "disagree": 0}}, "rev-vdW-DF2 against r²SCAN+rVV10": {"on_each_member's_sign": {"agree": 2, "disagree": 0}, "on_each_pair's_order": {"agree": 1, "disagree": 0}, "mean_difference": -0.5, "mean_absolute_difference_as_percent_of_the_mean_size": 7.1, "mean_absolute_difference_in_changes_between_members_as_percent_of_their_mean_size": 30.6}, "RPBE against r²SCAN+rVV10": {"on_each_member's_sign": {"agree": 2, "disagree": 0}, "on_each_pair's_order": {"agree": 1, "disagree": 0}, "mean_difference": -2.84, "mean_absolute_difference_as_percent_of_the_mean_size": 40.4, "mean_absolute_difference_in_changes_between_members_as_percent_of_their_mean_size": 36.6}}}]}